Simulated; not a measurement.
{"formula": "Sr3LaPd8", "space_group": "R3m", "property": "relaxed structure and formation energy", "method": {"name": "r²SCAN", "program": "dft", "known_error": "On alloys and other crystals with few anions or none in our tests, it missed measured formation enthalpies by 0.05 eV per atom and volumes by 1.5% on average. Its competing phases and elements may have used any of our builds. Put on one zero, their energies agreed within 0.13 meV per atom in nine of ten, but about one magnetic run in fifty ended in another state."}, "notes": ["A learned potential took the relaxation's first steps, and DFT finished it. No distortion of lower symmetry was looked for, except any that an order of spins or orbitals brings, so the crystal may be unstable against one.", "The hull is built from a list of measured and predicted phases of these elements, in the same method. Most of those were relaxed by a learned potential and then loosely by DFT, which in a few left the potential's cell as it was.", "In our tests the cohesive energies of 22 transition metals missed by 0.4 eV per atom on average, and a compound carries its elements' errors in proportion.", "The states at the Fermi level are averaged over about 0.1 eV.", "A label such as Sr1 counts that element's sites, in the structure's order.", "Our list of phases has no other structure of this formula, so none was compared."], "structure": {"cell": {"a": 5.549, "c": 27.211}, "sites": [["Sr", "3a", 0, 0, 0], ["Sr", "3a", 0, 0, 0.1236], ["Sr", "3a", 0, 0, 0.4961], ["La", "3a", 0, 0, 0.6226], ["Pd", "3a", 0, 0, 0.3105], ["Pd", "3a", 0, 0, 0.8105], ["Pd", "9b", 0.1658, 0.8342, 0.895], ["Pd", "9b", 0.1676, 0.8324, 0.3927]], "relaxed_in": "r²SCAN", "before_relaxation": {"source": "a calculated one from the Alexandria database", "space_group": "R3m", "cell": {"a": 5.612, "c": 27.332}, "sites": [["Sr", "3a", 0, 0, 0], ["Sr", "3a", 0, 0, 0.124], ["Sr", "3a", 0, 0, 0.4965], ["La", "3a", 0, 0, 0.6232], ["Pd", "3a", 0, 0, 0.3107], ["Pd", "3a", 0, 0, 0.8107], ["Pd", "9b", 0.1656, 0.8344, 0.8954], ["Pd", "9b", 0.1678, 0.8322, 0.3927]]}}, "values": {"formation_energy_eV_per_atom": -0.697, "energy_above_hull_meV_per_atom": 13, "cohesive_energy_eV_per_atom": 4.21, "band_gap_eV": 0.0, "states_at_fermi_level_per_eV_per_atom": 0.65, "unenhanced_sommerfeld_coefficient_mJ_per_K2_per_mol_of_atoms": 1.54, "density_g_per_cm3": 8.6, "volume_Å3_per_atom": 20.16, "magnetic_order": "none", "dimensions_of_bonding": 3, "is_polar": true, "nearest_neighbours_Å": {"Pd–Pd": 2.76, "Sr–Pd": 3.21, "La–Pd": 3.23}, "neighbours": {"Sr1": "12 Pd (6 at 3.21, 3 at 3.26 and 3 at 3.27 Å), 1 Sr at 3.36 Å and 3 La at 3.42 Å", "Sr2": "12 Pd (3 at 3.25, 3 at 3.27 and 6 at 3.28 Å) and 4 Sr (1 at 3.36 and 3 at 3.38 Å)", "Sr3": "12 Pd (3 at 3.24, 3 at 3.25 and 6 at 3.30 Å), 3 Sr at 3.38 Å and 1 La at 3.44 Å", "La": "12 Pd (6 at 3.23, 3 at 3.24 and 3 at 3.26 Å) and 4 Sr (3 at 3.42 and 1 at 3.44 Å)", "Pd1": "6 Pd at 2.76 Å, 3 La at 3.26 Å and 3 Sr at 3.26 Å [icosahedron]", "Pd2": "6 Pd at 2.80 Å and 6 Sr at 3.25 Å [icosahedron]", "Pd3": "6 Pd (3 at 2.76, 2 at 2.79 and 1 at 2.80 Å), 2 La at 3.23 Å and 4 Sr (2 at 3.27 and 2 at 3.30 Å) [icosahedron]", "Pd4": "6 Pd (3 at 2.76, 2 at 2.79 and 1 at 2.80 Å), 5 Sr (2 at 3.21, 1 at 3.24 and 2 at 3.28 Å) and 1 La at 3.24 Å [icosahedron]"}, "lowest_mixture_of_other_formulas": [{"formula": "SrPd2", "space_group": "Fd-3m", "share_of_atoms": 0.75, "formation_energy_eV_per_atom": -0.661, "structure_is_from": "the Materials Project"}, {"formula": "La3Pd5", "space_group": "Fdd2", "share_of_atoms": 0.167, "formation_energy_eV_per_atom": -0.879, "structure_is_by_analogy": true}, {"formula": "LaPd3", "space_group": "Pm-3m", "share_of_atoms": 0.083, "formation_energy_eV_per_atom": -0.82, "structure_is_from": "the Materials Project"}], "energy_above_that_mixture_meV_per_atom": 13}, "notes_on_the_results": {"notes": ["The formation energy is relative to fcc Sr (ferromagnetic in r²SCAN, unlike the real metal; the moments lower that metal by about 8 meV per Sr atom), double hcp La and fcc Pd (ferromagnetic in r²SCAN, unlike the real metal; the moments lower that metal by about 10 meV per Pd atom).", "The relaxed crystal is itself among the listed phases, one from Alexandria.", "No lower state came from starting with parallel spins."]}, "run_times": {"relaxation_and_ground_state": ["The learned potential PET-MAD, first guess at the structure, which DFT may not use (12 atoms): 12 s on 4 vCPUs (Intel Xeon).", "r²SCAN single point, 5 runs (12 atoms): from 13 s (32 k-points, spin-polarised) to 39 s (196 k-points, spin-polarised, light settings) on 4 vCPUs (AMD EPYC), summing to 2.4 min.", "r²SCAN relaxation (12 atoms, 196 k-points, 4 steps): 15 s on 16 vCPUs (AMD EPYC).", "r²SCAN single point with band energies (12 atoms, 196 k-points, bands at 98 k-points): 18 s on 16 vCPUs (AMD EPYC).", "Together these used 19 vCPU-minutes."]}}